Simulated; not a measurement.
{"material": "amorphous SiO₂/largely crystalline HfO₂ with an oxide layer of 50% U and 50% Zr", "family": "dipole layers between amorphous silica and largely crystalline hafnia", "design": {"dopant": "U", "codopant": "Zr", "share": 50}, "added_cations_1e14_per_cm2": {"U": 3.63, "Zr": 3.63}, "method": "Learned potentials made this structure. NEP89 quenched the two films, and PET-MAD relaxed them, and then, with every mass set to 25 u, melted the middle of the stack at 5000 K, held it at 3200 K for 4.5 ps, cooled it to 1400 K in 9 ps and then to 100 K, and relaxed it. r²SCAN at 500 eV (PAW, Γ point, dipole correction) then relaxed it for up to 12 steps, towards 0.12 eV/Å. Atoms tagged 0 stayed where the potentials put them, and those tagged 2 moved as one body. The undoped stacks' and crystalline oxides' values were calculated beforehand in the DFT code, with the same PAW files. A threshold shift is the vacuum step of a blank, which is the same stack with a layer of HfO₂, less this stack's.", "check_against_measurements": "This method missed its check: for six elements, differences between mean shifts were 0.32 V off, where 0.25 was allowed and predicting no change gives 0.44. That supports a large change's direction, and not its size. The other quantities are unchecked. No measured shift was compared for U. No measured shift was compared for Zr.", "limits": "There is no silicon channel, gate metal or fixed charge, and the layer was put at the interface by hand. The potentials have no explicit long-range electrostatics. PET-MAD's energies favour large dipoles more than r²SCAN's do, so it probably exaggerates differences between layers. The slab's free faces can set its gap. The melt's height is fixed by an assumed volume for each oxide, which the added thickness mostly repeats.", "note": "This is one small glass. Its step scatters from glass to glass by 0.6 to 1.2 V, depending on the layer, so only the mean of many is a prediction. A state's shares are as the DFT code divides it among the atoms, and another division would give other shares.", "zero_of_the_shifts": "The blank only adds HfO₂ to HfO₂, which should shift nothing, yet its vacuum step lies 0.26 ± 0.05 V from that of the stack with no layer, for an unknown cause. So the zero of these shifts is unsure by about that much, and those from the blank were mostly more negative than the measured ones. This layer's mean shift is negative from the blank and positive from the stack with no layer, so the calculation doesn't show which way it moves a threshold.", "threshold_shift_of_all_cells_V": {"mean": -0.184, "standard_error": 0.067, "cells": 123, "mean_from_the_stack_with_no_layer": 0.084}, "r2SCAN": {"vacuum_step_hafnia_less_silica_eV": -1.905, "slab_gap_eV": 1.414, "highest_filled_state_shares": {"Si": 0.01, "O": 0.95, "Hf": 0.03, "U": 0.01, "Zr": 0.0}, "lowest_empty_state_shares": {"Si": 0.0, "O": 0.11, "Hf": 0.0, "U": 0.89, "Zr": 0.0}, "threshold_shift_V": 0.378, "largest_force_left_eV_per_angstrom": 0.102, "dopants": {"U": {"effective_coordination_number": 4.1, "oxygen_bond_angstrom": 1.999, "share_of_its_oxygens_on_Si": 0.11, "share_of_its_oxygens_on_Hf": 0.74}, "Zr": {"effective_coordination_number": 5.43, "oxygen_bond_angstrom": 2.088, "share_of_its_oxygens_on_Si": 0.27, "share_of_its_oxygens_on_Hf": 0.68}}, "Si_O_Si_bridges": 42, "oxygens_on_one_Si": 12, "O_O_bonds": 0}, "structure_from_the_learned_potentials": {"cell_angstrom": [10.5, 10.5, 30.0], "elements": "Si Si O O Si O Si O Si Si O O O O O O Si O O Si O O Si O O O O O Si O O O O Si O O Si Si O O Si O Si Si O O Si Si O O O O O O Si O O O O O O O Si O O Si O Si Si O O Si O O O Hf Hf O Hf Hf O Hf Hf O O O O O O Hf O O O O O O O O O Hf Hf O O O Hf Hf O O O Hf O O O O Hf O Hf O O Hf Hf O Hf Hf Hf Hf O O O O O Hf O Hf O O O O O Hf O O O Hf O O O U O O U O Zr Zr O U O Zr U Zr O O O O O O O O O O O O", "tags": "1010111100011110001000011011000000011001111000111010100111000110000100011122122211121221221112212221211211121222212111221211212111222211212111221111111111111111111111111111", "positions_angstrom": [[9.418, 9.729, 15.298], [3.743, 7.962, 6.171], [2.288, 1.59, 15.579], [6.683, 7.696, 8.066], [9.385, 1.762, 14.307], [1.157, 7.759, 9.534], [7.42, 8.511, 10.707], [2.692, 5.602, 9.177], [7.82, 4.75, 7.224], [2.595, 2.684, 7.501], [5.491, 1.182, 6.338], [2.294, 0.263, 12.152], [5.211, 6.449, 12.273], [5.572, 7.978, 14.385], [6.651, 9.696, 9.884], [7.615, 5.301, 8.743], [2.109, 6.927, 8.481], [10.08, 1.79, 8.337], [6.764, 7.044, 10.364], [6.416, 6.373, 8.951], [4.412, 10.348, 8.3], [3.906, 3.559, 7.82], [4.159, 0.345, 6.763], [6.924, 8.581, 12.257], [4.267, 8.934, 12.245], [9.396, 4.462, 7.061], [2.917, 5.519, 12.551], [4.579, 0.586, 10.767], [6.806, 7.455, 6.454], [1.114, 6.364, 7.349], [6.284, 1.548, 8.834], [2.072, 2.208, 8.937], [2.573, 7.153, 5.319], [4.028, 4.717, 8.941], [5.128, 5.672, 8.288], [4.921, 0.478, 16.355], [10.327, 8.734, 9.445], [6.64, 1.864, 7.269], [7.368, 5.939, 6.199], [0.521, 9.964, 15.431], [2.024, 10.452, 15.826], [6.277, 8.584, 16.852], [1.424, 1.656, 12.335], [9.496, 8.738, 6.526], [3.752, 9.564, 5.871], [1.523, 3.654, 6.827], [3.921, 0.023, 12.159], [0.724, 1.362, 9.422], [4.498, 4.462, 10.498], [0.493, 5.216, 5.131], [8.726, 0.301, 14.295], [6.892, 3.44, 6.991], [3.069, 9.448, 15.1], [9.544, 8.254, 8.088], [1.056, 6.641, 5.757], [9.063, 8.622, 10.519], [0.52, 10.223, 9.446], [0.623, 1.895, 10.931], [3.296, 7.754, 7.736], [2.926, 1.389, 6.61], [8.011, 1.134, 6.871], [0.162, 1.67, 13.353], [4.419, 5.043, 12.051], [10.473, 7.84, 5.574], [5.292, 7.533, 5.839], [9.605, 1.288, 6.843], [10.063, 10.273, 6.461], [5.489, 0.266, 9.479], [0.107, 3.94, 6.123], [7.954, 8.522, 5.984], [10.096, 2.412, 5.735], [5.476, 7.978, 12.775], [5.682, 2.271, 21.123], [8.476, 9.26, 21.349], [1.926, 3.997, 23.052], [8.645, 0.496, 24.434], [4.891, 4.073, 20.506], [4.644, 7.502, 22.858], [3.398, 0.498, 24.443], [6.059, 2.248, 23.333], [6.815, 7.702, 19.614], [7.584, 3.998, 15.696], [4.305, 9.089, 16.682], [9.896, 4.001, 22.848], [8.928, 8.312, 14.77], [9.895, 0.499, 22.851], [4.694, 2.252, 24.81], [8.703, 0.008, 19.188], [4.644, 0.502, 22.855], [0.812, 5.748, 23.333], [9.192, 2.466, 19.685], [6.221, 0.25, 18.82], [0.721, 2.246, 21.174], [9.893, 7.5, 22.848], [1.925, 7.5, 23.053], [9.988, 1.962, 15.872], [9.943, 2.251, 24.808], [7.503, 9.249, 24.857], [7.502, 5.744, 24.862], [9.299, 1.456, 17.881], [6.059, 9.248, 23.335], [7.597, 5.579, 14.562], [5.519, 3.789, 18.589], [2.252, 2.249, 24.869], [5.659, 1.788, 17.561], [9.933, 0.358, 20.729], [2.895, 3.812, 20.306], [2.253, 9.249, 24.868], [0.235, 4.933, 18.974], [3.397, 7.499, 24.445], [7.174, 0.498, 23.042], [4.644, 4.006, 22.858], [1.924, 0.499, 23.055], [5.635, 9.268, 21.268], [0.812, 2.248, 23.337], [3.808, 6.919, 16.383], [7.691, 8.941, 18.216], [5.769, 5.777, 21.258], [9.944, 9.245, 24.808], [8.648, 7.495, 24.434], [9.997, 4.027, 20.659], [7.501, 2.246, 24.856], [4.98, 0.472, 20.415], [4.824, 7.545, 20.516], [0.811, 9.248, 23.336], [2.096, 5.816, 19.668], [7.175, 3.999, 23.043], [0.917, 2.607, 17.917], [8.449, 7.304, 17.1], [8.288, 2.917, 14.192], [7.171, 7.496, 23.05], [3.397, 3.998, 24.444], [9.943, 5.746, 24.805], [8.647, 3.996, 24.432], [0.83, 5.583, 21.255], [0.68, 9.339, 21.134], [4.694, 5.749, 24.819], [0.684, 4.143, 14.503], [2.251, 5.749, 24.864], [2.18, 1.929, 19.581], [2.95, 0.274, 20.487], [4.037, 1.758, 18.86], [4.696, 9.251, 24.814], [6.057, 5.746, 23.341], [4.588, 0.881, 13.359], [1.24, 7.472, 13.686], [1.346, 7.333, 18.501], [8.486, 7.406, 20.987], [6.318, 5.682, 16.735], [3.161, 4.584, 15.13], [4.518, 5.156, 17.174], [8.517, 5.453, 20.771], [7.279, 7.334, 15.334], [10.123, 6.373, 17.61], [0.993, 6.05, 16.153], [2.223, 6.182, 14.399], [5.463, 3.247, 15.899], [2.049, 9.126, 19.385], [0.939, 3.552, 16.203], [4.059, 2.557, 14.191], [2.711, 4.571, 17.704], [4.207, 5.906, 19.292], [9.407, 7.788, 19.241], [0.724, 0.464, 19.13], [4.135, 8.839, 18.898], [2.791, 7.524, 20.621], [4.975, 3.893, 13.037], [8.856, 10.094, 16.811], [2.501, 2.707, 12.907], [9.354, 4.524, 16.692], [7.639, 2.298, 17.203], [2.392, 9.989, 17.398]]}, "structure_after_r2SCAN": {"cell_angstrom": [10.5, 10.5, 30.0], "elements": "Si Si O O Si O Si O Si Si O O O O O O Si O O Si O O Si O O O O O Si O O O O Si O O Si Si O O Si O Si Si O O Si Si O O O O O O Si O O O O O O O Si O O Si O Si Si O O Si O O O Hf Hf O Hf Hf O Hf Hf O O O O O O Hf O O O O O O O O O Hf Hf O O O Hf Hf O O O Hf O O O O Hf O Hf O O Hf Hf O Hf Hf Hf Hf O O O O O Hf O Hf O O O O O Hf O O O Hf O O O U O O U O Zr Zr O U O Zr U Zr O O O O O O O O O O O O", "tags": "1010111100011110001000011011000000011001111000111010100111000110000100011122122211121221221112212221211211121222212111221211212111222211212111221111111111111111111111111111", "positions_angstrom": [[9.362, 9.374, 15.256], [3.743, 7.962, 6.171], [2.196, 1.261, 15.556], [6.683, 7.696, 8.066], [9.333, 1.42, 14.248], [1.157, 7.75, 9.538], [7.422, 8.497, 10.707], [2.702, 5.609, 9.19], [7.82, 4.75, 7.224], [2.595, 2.684, 7.501], [5.491, 1.182, 6.338], [2.274, 0.093, 12.067], [5.24, 6.323, 12.256], [5.557, 7.8, 14.356], [6.663, 9.688, 9.887], [7.615, 5.301, 8.743], [2.109, 6.927, 8.481], [10.08, 1.79, 8.337], [6.745, 7.038, 10.368], [6.416, 6.373, 8.951], [4.412, 10.348, 8.3], [3.906, 3.559, 7.82], [4.159, 0.345, 6.763], [6.917, 8.527, 12.262], [4.267, 8.792, 12.177], [9.396, 4.462, 7.061], [2.936, 5.372, 12.583], [4.582, 0.525, 10.763], [6.806, 7.455, 6.454], [1.114, 6.364, 7.349], [6.284, 1.548, 8.834], [2.072, 2.208, 8.937], [2.573, 7.153, 5.319], [4.028, 4.717, 8.941], [5.128, 5.672, 8.288], [4.866, 0.12, 16.305], [10.328, 8.722, 9.441], [6.64, 1.864, 7.269], [7.368, 5.939, 6.199], [0.462, 9.623, 15.374], [1.963, 10.111, 15.769], [6.206, 8.218, 16.834], [1.386, 1.462, 12.301], [9.496, 8.738, 6.526], [3.752, 9.564, 5.871], [1.523, 3.654, 6.827], [3.904, -0.123, 12.098], [0.728, 1.344, 9.399], [4.49, 4.389, 10.483], [0.493, 5.216, 5.131], [8.678, -0.042, 14.263], [6.892, 3.44, 6.991], [2.999, 9.095, 15.04], [9.544, 8.254, 8.088], [1.056, 6.641, 5.757], [9.066, 8.609, 10.524], [0.524, 10.209, 9.418], [0.618, 1.84, 10.922], [3.296, 7.754, 7.736], [2.926, 1.389, 6.61], [8.011, 1.134, 6.871], [0.116, 1.347, 13.304], [4.44, 4.929, 12.036], [10.473, 7.84, 5.574], [5.292, 7.533, 5.839], [9.605, 1.288, 6.843], [10.063, 10.273, 6.461], [5.502, 0.252, 9.467], [0.107, 3.94, 6.123], [7.954, 8.522, 5.984], [10.096, 2.412, 5.735], [5.483, 7.866, 12.741], [5.598, 1.851, 21.063], [8.387, 8.848, 21.313], [1.835, 3.573, 22.991], [8.555, 0.072, 24.373], [4.807, 3.641, 20.457], [4.554, 7.078, 22.798], [3.308, 0.074, 24.382], [5.969, 1.824, 23.272], [6.773, 7.315, 19.587], [7.532, 3.641, 15.652], [4.253, 8.748, 16.618], [9.806, 3.576, 22.787], [8.856, 7.955, 14.744], [9.805, 0.075, 22.791], [4.604, 1.828, 24.749], [8.607, -0.332, 19.17], [4.554, 0.078, 22.795], [0.722, 5.324, 23.273], [9.12, 2.111, 19.612], [6.152, -0.152, 18.758], [0.645, 1.832, 21.101], [9.803, 7.075, 22.788], [1.834, 7.076, 22.992], [9.936, 1.631, 15.813], [9.852, 1.827, 24.747], [7.412, 8.825, 24.796], [7.412, 5.32, 24.802], [9.258, 1.085, 17.839], [5.969, 8.824, 23.275], [7.502, 5.232, 14.543], [5.431, 3.4, 18.528], [2.162, 1.824, 24.808], [5.61, 1.408, 17.516], [9.879, -0.045, 20.674], [2.814, 3.421, 20.237], [2.163, 8.825, 24.807], [0.158, 4.562, 18.909], [3.307, 7.074, 24.384], [7.084, 0.074, 22.981], [4.554, 3.582, 22.797], [1.834, 0.074, 22.994], [5.544, 8.859, 21.204], [0.722, 1.824, 23.276], [3.765, 6.561, 16.274], [7.608, 8.605, 18.192], [5.662, 5.352, 21.184], [9.854, 8.82, 24.747], [8.558, 7.071, 24.374], [9.918, 3.642, 20.604], [7.411, 1.822, 24.796], [4.885, 0.053, 20.349], [4.747, 7.137, 20.46], [0.721, 8.824, 23.276], [2.014, 5.421, 19.601], [7.084, 3.574, 22.982], [0.837, 2.216, 17.872], [8.359, 6.936, 17.072], [8.221, 2.563, 14.151], [7.081, 7.072, 22.989], [3.307, 3.574, 24.383], [9.853, 5.322, 24.744], [8.557, 3.572, 24.372], [0.757, 5.18, 21.193], [0.59, 8.912, 21.066], [4.604, 5.325, 24.759], [0.646, 3.835, 14.477], [2.161, 5.325, 24.803], [2.1, 1.537, 19.513], [2.854, -0.115, 20.425], [3.978, 1.37, 18.814], [4.606, 8.827, 24.753], [5.967, 5.322, 23.28], [4.539, 0.688, 13.348], [1.087, 7.128, 13.677], [1.273, 6.949, 18.431], [8.433, 7.016, 20.938], [6.236, 5.326, 16.732], [3.074, 4.246, 15.162], [4.443, 4.784, 17.126], [8.446, 5.068, 20.731], [7.198, 6.998, 15.308], [10.037, 6.017, 17.569], [0.908, 5.748, 16.088], [2.168, 5.936, 14.416], [5.404, 2.913, 15.857], [1.977, 8.732, 19.32], [0.911, 3.189, 16.157], [4.037, 2.391, 14.12], [2.611, 4.184, 17.672], [4.136, 5.536, 19.181], [9.349, 7.451, 19.2], [0.635, 0.064, 19.059], [4.056, 8.468, 18.84], [2.72, 7.119, 20.555], [4.966, 3.748, 13.01], [8.818, 9.724, 16.783], [2.44, 2.511, 12.915], [9.325, 4.162, 16.63], [7.583, 1.919, 17.148], [2.328, 9.638, 17.34]]}, "run_times": ["melt and quench of 2 cells with the learned potential PET-MAD, 64 runs (172 atoms): 4,223 to 6,069 s each on 4 vCPUs (AMD EPYC).", "r²SCAN relaxation, 127 runs (172 atoms): 439 to 5,403 s each on 16 vCPUs (AMD EPYC, Intel Xeon).", "HSE06 single point, 4 runs (172 atoms): 706 to 1,193 s each on 16 vCPUs (AMD EPYC, Intel Xeon)."]}